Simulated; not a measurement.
{"formula": "BaZn2O3", "space_group": "Immm", "property": "Seebeck coefficient against doping and temperature", "of": {"carriers": "holes"}, "method": {"name": "Boltzmann equation at a constant relaxation time, on r²SCAN's bands with spin–orbit coupling", "program": "The DFT code and BoltzTraP2 26.3.1"}, "notes": ["BoltzTraP2 interpolated the bands from 468 k-points that symmetry leaves distinct, and misses further points near the edges by about 1 meV.", "Each mass is that of one parabolic band with as many holes and the same conductivity or Seebeck coefficient.", "While one sign of carrier conducts, the coefficient depends on how the relaxation time changes with energy, and not on its length. The second set of values has scattering in proportion to the density of states, which in doped crystals missed measurements by more, nearly always falling short, and sometimes had the wrong sign.", "Doping only moves the Fermi level in the static crystal's bands, which is crude at 10²¹ per cm³. Phonon drag and polarons are left out, and whether the crystal can be so doped or so heated isn't calculated.", "The remaining notes are on the crystal's structure and ground state.", "The gap of an oxide of Zn, Cd, In or tetravalent Sn in r²SCAN is often half the real one."], "caution": "Some of these results are doubtful; see the notes after them.", "values": {"net_doping_per_cm3": [1e+18, 1e+19, 1e+20, 1e+21], "seebeck_coefficient_microvolt_per_K": {"300 K": [627, 429, 235, 68], "600 K": [701, 503, 306, 119], "900 K": [747, 549, 351, 163]}, "seebeck_coefficient_with_scattering_by_density_of_states_microvolt_per_K": {"300 K": [580, 384, 198, 57], "600 K": [670, 472, 277, 95], "900 K": [711, 512, 315, 122]}, "seebeck_coefficient_by_axis_microvolt_per_K": {"a": {"300 K": [623, 425, 232, 67], "600 K": [700, 501, 304, 120], "900 K": [746, 548, 351, 163]}, "b": {"300 K": [630, 432, 238, 67], "600 K": [702, 504, 306, 118], "900 K": [747, 548, 351, 162]}, "c": {"300 K": [592, 394, 202, 81], "600 K": [695, 497, 303, 138], "900 K": [753, 555, 359, 176]}}, "conductivity_over_relaxation_time_1e18_per_ohm_m_s": {"300 K": [0.027, 0.26, 2.6, 23], "600 K": [0.024, 0.24, 2.4, 22], "900 K": [0.022, 0.22, 2.2, 20]}, "conductivity_over_relaxation_time_by_axis_1e18_per_ohm_m_s": {"a": {"300 K": [0.015, 0.15, 1.5, 13], "600 K": [0.013, 0.13, 1.3, 12], "900 K": [0.012, 0.12, 1.2, 11]}, "b": {"300 K": [0.061, 0.61, 6.0, 55], "600 K": [0.056, 0.56, 5.5, 51], "900 K": [0.051, 0.51, 5.1, 47]}, "c": {"300 K": [0.0041, 0.041, 0.37, 2.6], "600 K": [0.0031, 0.031, 0.3, 2.8], "900 K": [0.0029, 0.029, 0.28, 2.7]}}, "fermi_level_below_the_valence_band_top_eV": {"300 K": [-0.13, -0.06, 0.0, 0.12], "600 K": [-0.3, -0.18, -0.06, 0.11], "900 K": [-0.5, -0.32, -0.14, 0.08]}, "conductivity_mass_in_electron_masses": {"300 K": [1.1, 1.1, 1.1, 1.2], "600 K": [1.2, 1.2, 1.2, 1.3], "900 K": [1.3, 1.3, 1.3, 1.4]}, "seebeck_mass_in_electron_masses": {"300 K": [2.8, 2.8, 2.8, 2.3], "600 K": [2.5, 2.5, 2.5, 2.2], "900 K": [2.4, 2.4, 2.4, 2.3]}, "highest_power_factor_over_relaxation_time_1e10_W_per_m_K2_s": {"300 K": 17, "600 K": 34, "900 K": 54}, "doping_at_that_power_factor_per_cm3": {"300 K": 3e+20, "600 K": 5e+20, "900 K": 1e+21}, "seebeck_coefficient_at_that_power_factor_microvolt_per_K": {"300 K": 157, "600 K": 166, "900 K": 163}, "gap_of_these_bands_eV": 2.11}, "structure": {"cell": {"a": 3.531, "b": 4.31, "c": 10.47}, "sites": [["Ba", "2a", 0, 0, 0], ["Zn", "4i", 0, 0, 0.3111], ["O", "2c", 0.5, 0.5, 0], ["O", "4j", 0.5, 0, 0.2146]], "relaxed_in": "r²SCAN", "starting_structure": "a calculated one from the Alexandria database"}, "ground_state": {"method": "r²SCAN", "program": "dft", "energy_above_hull_meV_per_atom": 23, "magnetic_order": "none"}, "notes_on_the_results": {"notes": ["The bands have a gap of 2.11 eV, against a gap of 2.11 eV without spin–orbit coupling.", "Within 0.3 eV of their top, the valence bands have maxima at the zone-boundary point k = (0.5, 0.5, 0) (2 valleys). Here k is in the reciprocal axes of the conventional cell. Valleys with a barrier of under 15 meV between them count as one.", "The values without an axis are for grains of all orientations side by side. It can conduct under 5% as well along c as it does at best, so the coefficient there is of little use.", "The highest power factor is sought among the dopings of 10¹⁷ to 10²¹ per cm³ that give the coefficient the carriers' own sign, and leave the Fermi level within 0.5 eV of the gap. At 900 K it is still rising at one of those limits."], "on_the_method": {"known_error": "In our only tests with gaps over 1 eV in r²SCAN, on three oxides and TiCoSb, whose gaps reach 2.2 eV, it fell short of all 14 measured coefficients, typically by a third."}}, "run_times": {"this_property": ["r²SCAN+SOC single point with band energies, 3 runs (6 atoms, 128 k-points): from 12 s (bands at 93 k-points) to 15 s (bands at 221 k-points) on 16 vCPUs (AMD EPYC), summing to 40 s.", "BoltzTraP2, band interpolation and Boltzmann transport (6 atoms, 5 bands, 468 irreducible k-points): 7 s on 4 vCPUs (Intel Xeon).", "BoltzTraP2, band interpolation and search for valleys (6 atoms, 5 bands, 468 irreducible k-points): 5 s on 4 vCPUs (Intel Xeon).", "Together these used 11 vCPU-minutes."]}}